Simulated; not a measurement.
{"formula": "Y3PdGa5", "space_group": "P-62m", "property": "relaxed structure and formation energy", "method": {"name": "r²SCAN", "program": "dft", "known_error": "On alloys and other crystals with few anions or none in our tests, it missed measured formation enthalpies by 0.05 eV per atom and volumes by 1.5% on average. Its competing phases and elements may have used any of our builds. Put on one zero, their energies agreed within 0.13 meV per atom in nine of ten, but about one magnetic run in fifty ended in another state."}, "notes": ["A learned potential took the relaxation's first steps, and DFT finished it. No distortion of lower symmetry was looked for, except any that an order of spins or orbitals brings, so the crystal may be unstable against one.", "The hull is built from a list of measured and predicted phases of these elements, in the same method. Most of those were relaxed by a learned potential and then loosely by DFT, which in a few left the potential's cell as it was.", "In our tests the cohesive energies of 22 transition metals missed by 0.4 eV per atom on average, and a compound carries its elements' errors in proportion.", "The states at the Fermi level are averaged over about 0.1 eV.", "A label such as Ga1 counts that element's sites, in the structure's order.", "The formation energy is relative to hcp Y (ferromagnetic in r²SCAN, unlike the real metal; the moments lower that metal by about 40 meV per Y atom), fcc Pd (ferromagnetic in r²SCAN, unlike the real metal; the moments lower that metal by about 10 meV per Pd atom) and α-Ga.", "Our list of phases has no other structure of this formula, so none was compared."], "structure": {"cell": {"a": 6.918, "c": 4.283}, "sites": [["Y", "3f", 0.4158, 0, 0], ["Pd", "1a", 0, 0, 0], ["Ga", "2d", "1/3", "2/3", 0.5], ["Ga", "3g", 0.7591, 0, 0.5]], "relaxed_in": "r²SCAN", "before_relaxation": {"source": "a guess, made by putting other elements into another crystal's structure, and relaxing or resizing it with learned potentials", "space_group": "P-62m", "cell": {"a": 6.938, "c": 4.275}, "sites": [["Y", "3f", 0.4159, 0, 0], ["Pd", "1a", 0, 0, 0], ["Ga", "2d", "1/3", "2/3", 0.5], ["Ga", "3g", 0.7621, 0, 0.5]]}}, "values": {"formation_energy_eV_per_atom": -0.829, "energy_above_hull_meV_per_atom": 2, "cohesive_energy_eV_per_atom": 4.23, "band_gap_eV": 0.0, "states_at_fermi_level_per_eV_per_atom": 0.26, "unenhanced_sommerfeld_coefficient_mJ_per_K2_per_mol_of_atoms": 0.62, "density_g_per_cm3": 6.75, "volume_Å3_per_atom": 19.73, "magnetic_order": "none", "dimensions_of_bonding": 3, "is_polar": false, "nearest_neighbours_Å": {"Ga–Ga": 2.68, "Pd–Ga": 2.71, "Y–Pd": 2.88}, "neighbours": {"Y": "1 Pd at 2.88 Å, 10 Ga (4 at 2.99, 2 at 3.20 and 4 at 3.29 Å) and 4 Y at 3.60 Å", "Pd": "6 Ga at 2.71 Å and 3 Y at 2.88 Å", "Ga1": "3 Ga at 2.68 Å and 6 Y at 2.99 Å", "Ga2": "4 Ga (2 at 2.68 and 2 at 2.89 Å), 2 Pd at 2.71 Å and 6 Y (2 at 3.20 and 4 at 3.29 Å)"}, "lowest_mixture_of_other_formulas": [{"formula": "YGa2", "space_group": "P6/mmm", "share_of_atoms": 0.667, "formation_energy_eV_per_atom": -0.773, "structure_is_from": "the Materials Project"}, {"formula": "YPdGa", "space_group": "Pnma", "share_of_atoms": 0.333, "formation_energy_eV_per_atom": -0.944, "structure_is_from": "the Materials Project"}], "energy_above_that_mixture_meV_per_atom": 2}, "notes_on_the_results": {"notes": ["The relaxed crystal is itself among the listed phases, one built by analogy with a form of Lu₃CoGa₅.", "No lower state came from starting with parallel spins.", "Its electrons could fill whole bands, but these overlap the next by at least 0.87 eV."]}, "run_times": {"relaxation_and_ground_state": ["The learned potential PET-MAD, first guess at the structure, which DFT may not use (9 atoms): 16 s on 4 vCPUs (Intel Xeon).", "r²SCAN single point, 5 runs (9 atoms): from 10 s (200 k-points, light settings) to 23 s (588 k-points) on 4 vCPUs (AMD EPYC), summing to 85 s.", "r²SCAN relaxation (9 atoms, 243 k-points, 5 steps): 23 s on 4 vCPUs (AMD EPYC).", "r²SCAN single point with band energies (9 atoms, 324 k-points, bands at 130 k-points): 12 s on 16 vCPUs (AMD EPYC).", "Together these used 11 vCPU-minutes."]}}